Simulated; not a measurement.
{"material": "amorphous Zn₇₂In₂₈ oxide", "family": "amorphous oxide semiconductors", "design": {"base": "Zn", "second": "In", "second_percent": 28, "third": null, "third_percent": 0, "fourth": null, "fourth_percent": 0}, "nominal_atomic_percent": {"In": 13.08, "O": 53.27, "Zn": 33.64}, "method": "One cell of this glass, which learned potentials quenched from the melt and DFT then relaxed. One cell's values scatter about the glass's. Springs kept the hot anions from pairing. So fast a quench leaves more disorder than a real glass has, and the composition may really crystallise or unmix. VASP then calculated the cells in r²SCAN+rVV10 at one k-point, without spin. A cell counts as relaxed if no force is over 0.15 eV/Å. A learned potential proposes how the ions follow a strain or a field, and directions in which it slides are pinned. That can leave one cell's modulus a fifth too high. The moduli are Voigt's averages, an upper bound. Neighbours are counted within 1.32 times the cation's usual distance to its three nearest anions, and their means are over the cations. The mean bond length averages each kind of bond's median. The formation energy is from the elements' crystals and molecules, whose runs had their own cutoff and k-meshes, with no correction. The electrons' responses are plain r²SCAN's. ε∞ is from our DFT code, by perturbation theory on a 3×3×3 mesh, with the cells as VASP had relaxed them. The ions' part of κ is VASP's, with Born charges from a finite field at one k-point. The spectrum is VASP's, of independent electrons on a 3×3×3 mesh, with the empty bands raised by HSE06's shift. Tauc's line is fitted where α is 30,000 to 200,000 per cm, and no gap is given where it ends well below the cells' lowest transitions. The index is at 633 nm, from our DFT code's ε∞, with that spectrum's dispersion.", "check_against_measurements": {"summary": "Against measurements on dense films and bulk glasses of oxides and oxynitrides, this method's mean error, and its root-mean-square error in a change, were: density 1% low and 5% (45 cases); Young's modulus 18% low and 21% (29 cases); index 1% high and 3% (34 cases); dielectric constant κ 3% low and 37% (76 cases); Tauc gap 13% low and 23% (31 cases, and 1 with no value). Over amorphous materials of all sorts, they were 1% high and 2% for 50 bond lengths, and 1% high and 13% for 53 coordination numbers. No formation energy or thermal conductivity was compared. Those cases had ε∞ from VASP's finite field at one k-point, so the index and κ with our DFT code's ε∞ haven't been compared with measurements.", "properties": {"density": {"bar": "met", "least_change_taken_as_resolved": "12%"}, "Young's modulus": {"bar": "missed, with an error in a change of 21% (23% among films), against a bar of 11% and 64% for predicting no change", "least_change_taken_as_resolved": "26%"}, "refractive index": {"bar": "missed, with an error in a change of 4.1% among films, against a bar of 3.5% and 19% for predicting no change", "least_change_taken_as_resolved": "7%"}, "dielectric constant κ": {"bar": "missed, with an error in a change of 37% (45% among films), against a bar of 15% and 90% for predicting no change", "least_change_taken_as_resolved": "57%"}, "mean bond length": {"bar": "missed, with an error in a change of 2.7% among films, against a bar of 2% and 22% for predicting no change", "least_change_taken_as_resolved": "4%"}, "mean coordination number": {"bar": "missed, with an error in a change of 13% (15% among films), against a bar of 10% and 69% for predicting no change", "least_change_taken_as_resolved": "17%"}}}, "atoms_in_the_cell": {"In": 14, "O": 56, "Zn": 35}, "density_g_per_cm3": 6.131, "youngs_modulus_gpa": 105.423, "mean_coordination": 4.49, "mean_bond_length_angstrom": 2.041, "formation_energy_ev_per_atom": -1.616, "static_dielectric_constant": 14.372, "refractive_index": 2.242, "bulk_modulus_gpa": 97.859, "shear_modulus_gpa": 39.919, "electronic_dielectric_constant": 4.55, "hse06_gap_between_levels_at_gamma_ev": 1.99, "failures": [], "structure_from_the_learned_potential": {"cubic_cell_side_angstrom": 10.978, "positions_angstrom": {"In": [[3.25, 7.12, 2.875], [6.719, 2.481, 8.345], [3.009, 7.603, 8.358], [4.167, 0.045, 8.24], [8.565, 6.547, 4.741], [8.304, 10.712, 2.914], [6.995, 7.031, 1.335], [9.674, 4.748, 10.172], [0.437, 9.728, 8.29], [7.244, 0.577, 10.853], [3.256, 4.247, 8.795], [1.11, 3.093, 6.196], [4.075, 1.706, 0.337], [3.535, 5.834, 5.758]], "O": [[7.406, 4.092, 9.548], [9.401, 1.415, 3.882], [5.462, 1.285, 9.525], [4.633, 5.833, 3.94], [6.428, 0.121, 3.913], [1.792, 9.938, 4.373], [10.174, 2.546, 7.087], [4.315, 5.947, 9.459], [5.169, 3.869, 7.606], [6.84, 7.194, 8.359], [7.305, 8.299, 5.249], [2.832, 3.383, 10.663], [4.262, 7.564, 6.625], [0.108, 0.323, 9.666], [4.353, 0.894, 6.223], [3.649, 2.24, 2.433], [2.894, 0.661, 9.917], [9.491, 8.85, 8.779], [3.014, 5.317, 1.777], [4.314, 8.862, 3.275], [10.28, 6.581, 3.311], [0.217, 5.755, 0.412], [9.836, 9.591, 3.841], [8.954, 0.749, 1.187], [1.329, 1.554, 4.826], [2.299, 5.647, 7.556], [2.41, 2.627, 7.761], [5.952, 5.047, 1.145], [5.175, 7.668, 0.548], [6.342, 10.132, 7.356], [7.287, 9.568, 10.329], [2.996, 3.86, 5.166], [0.052, 4.805, 5.684], [3.859, 10.604, 1.148], [9.583, 10.656, 6.759], [7.689, 5.971, 2.997], [8.614, 6.636, 0.13], [7.304, 1.934, 6.378], [9.883, 5.599, 8.296], [2.239, 10.499, 7.431], [1.978, 6.66, 4.527], [4.248, 9.134, 9.196], [8.202, 1.133, 9.072], [8.939, 3.894, 1.149], [6.158, 1.917, 1.11], [1.671, 8.507, 9.831], [5.722, 3.234, 3.994], [1.753, 8.266, 1.938], [10.362, 8.995, 0.871], [0.608, 3.648, 2.586], [7.078, 9.041, 2.214], [9.688, 7.387, 6.235], [10.968, 3.11, 9.982], [1.196, 8.04, 7.166], [0.964, 0.448, 2.088], [7.884, 4.971, 5.974]], "Zn": [[6.124, 4.888, 3.098], [6.223, 0.347, 5.836], [2.512, 0.226, 5.692], [9.189, 9.166, 5.671], [2.892, 9.796, 10.596], [6.149, 5.428, 8.706], [5.236, 9.38, 1.539], [1.509, 1.923, 9.542], [9.986, 1.797, 8.931], [1.752, 2.068, 2.92], [10.76, 10.92, 0.582], [8.776, 7.194, 8.014], [6.052, 8.244, 6.823], [4.315, 5.774, 0.396], [9.785, 2.536, 2.261], [9.568, 5.694, 1.762], [5.49, 1.586, 3.011], [6.894, 3.53, 5.392], [8.155, 10.268, 8.198], [9.427, 4.316, 6.868], [10.851, 8.358, 2.695], [7.09, 3.641, 0.534], [5.906, 8.343, 9.725], [6.037, 8.971, 4.025], [1.486, 4.338, 0.861], [0.357, 6.291, 7.016], [0.638, 5.25, 3.87], [4.088, 2.764, 6.327], [0.773, 7.598, 0.281], [8.968, 8.554, 10.633], [0.137, 0.167, 3.949], [1.683, 8.395, 5.39], [9.207, 1.364, 5.859], [2.496, 10.066, 2.522], [3.7, 4.043, 3.266]]}}, "structure_relaxed_by_dft": {"cubic_cell_side_angstrom": 10.908, "positions_angstrom": {"In": [[3.267, 7.125, 2.691], [6.705, 2.453, 8.241], [2.986, 7.547, 8.308], [4.132, 0.098, 8.198], [8.496, 6.512, 4.703], [8.244, 10.594, 2.895], [6.797, 6.857, 1.404], [9.547, 4.731, 10.117], [0.42, 9.683, 8.213], [7.152, 0.557, 10.796], [3.341, 4.166, 8.596], [1.182, 3.141, 6.181], [4.057, 1.749, 0.342], [3.521, 5.854, 5.645]], "O": [[7.389, 4.055, 9.464], [9.288, 1.42, 3.887], [5.425, 1.331, 9.453], [4.59, 5.794, 3.817], [6.378, 0.078, 3.872], [1.811, 9.947, 4.349], [10.173, 2.567, 7.136], [4.322, 5.928, 9.333], [5.209, 3.852, 7.453], [6.8, 7.165, 8.337], [7.268, 8.254, 5.258], [3.067, 3.557, 10.6], [4.225, 7.57, 6.551], [0.085, 0.336, 9.604], [4.373, 0.949, 6.174], [3.606, 2.268, 2.438], [2.87, 0.672, 9.919], [9.392, 8.828, 8.808], [2.786, 5.32, 1.73], [4.259, 8.848, 3.285], [10.173, 6.578, 3.291], [0.125, 5.762, 0.39], [9.789, 9.538, 3.846], [8.873, 0.737, 1.19], [1.277, 1.598, 4.806], [2.301, 5.589, 7.443], [2.345, 2.564, 7.772], [5.786, 4.886, 1.193], [4.965, 7.539, 0.677], [6.335, 10.105, 7.356], [7.081, 9.458, 10.438], [2.981, 3.871, 5.081], [0.061, 4.786, 5.609], [3.919, 10.588, 1.166], [9.675, 10.562, 6.763], [7.602, 5.778, 3.016], [8.412, 6.558, 0.154], [7.383, 1.829, 6.351], [9.864, 5.588, 8.274], [2.224, 10.493, 7.398], [1.988, 6.67, 4.4], [4.21, 9.096, 9.143], [8.161, 1.123, 9.06], [8.85, 3.846, 1.127], [6.108, 1.887, 1.148], [1.641, 8.472, 9.75], [5.691, 3.074, 4.173], [1.751, 8.311, 1.853], [10.227, 8.941, 0.892], [0.55, 3.631, 2.526], [7.048, 8.857, 2.28], [9.618, 7.328, 6.222], [0.093, 3.137, 10.086], [1.214, 8.02, 7.095], [0.941, 0.466, 2.069], [7.862, 4.926, 5.938]], "Zn": [[6.028, 4.688, 3.148], [6.219, 0.305, 5.784], [2.522, 0.319, 5.668], [9.167, 9.107, 5.657], [2.88, 9.726, 10.58], [6.148, 5.382, 8.563], [5.274, 9.335, 1.529], [1.473, 1.84, 9.395], [9.917, 1.862, 8.977], [1.698, 2.079, 2.901], [10.685, 10.836, 0.576], [8.732, 7.173, 8.006], [6.015, 8.224, 6.832], [4.138, 5.44, 0.306], [9.705, 2.488, 2.232], [9.449, 5.657, 1.77], [5.382, 1.512, 3.01], [7.206, 3.361, 5.234], [8.147, 10.228, 8.138], [9.413, 4.317, 6.853], [10.819, 8.325, 2.685], [7.019, 3.589, 0.529], [5.774, 8.181, 9.749], [5.963, 8.878, 4.048], [1.331, 4.229, 0.691], [0.373, 6.281, 6.933], [0.641, 5.252, 3.784], [4.437, 2.836, 5.839], [0.713, 7.575, 0.25], [8.787, 8.476, 10.646], [0.142, 0.17, 3.947], [1.763, 8.378, 5.327], [9.312, 1.345, 5.868], [2.541, 10.066, 2.524], [3.474, 4.112, 3.129]]}}, "run_times": ["melt and quench on the learned potential PET-MAD-S 1.6, 2 runs (103 atoms): 2,252 to 2,582 s each on 16 vCPUs (Intel Xeon).", "r²SCAN response to a field in our DFT code, 4 runs (96 to 105 atoms): 32 to 37 s each on one H100."]}